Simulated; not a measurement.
{"formula": "C22H24N6O12Zn2", "space_group": "P-1", "property": "spin–orbit splittings at the band edges", "method": {"name": "r²SCAN with spin–orbit coupling", "program": "dft", "known_error": "In our tests on 11 semiconductors with no atom heavier than tellurium, r²SCAN's split-off energies were typically 5% under the measured ones (in Carrier and Wei, arXiv:cond-mat/0403409), while its gaps are usually too narrow, and its spin splittings have had only one test against measurement (Sakano et al., arXiv:1205.3005)."}, "notes": ["The bands, and so the gap, were made self-consistent with spin–orbit coupling, with no atom moved.", "The crystal has an inversion, which with time reversal keeps every level twofold, so no band's spins are split.", "Coordinates of k are in the reciprocal axes of the conventional cell.", "The remaining notes are on the crystal's structure and ground state.", "The gap in r²SCAN+rVV10 is typically 20 to 30% too narrow, by our tests."], "values": {"r²SCAN_gap_without_the_coupling_eV": 3.86, "r²SCAN_gap_with_the_coupling_eV": 3.86, "valence_top_at": "zone-boundary point k = (0, 0.5, 0.5)", "conduction_bottom_at": "near k = (0, 0.42, −0.08)", "valence_spin_splitting_meV": 0, "valence_spin_splitting_coefficient_α_eV_Å": 0, "conduction_spin_splitting_meV": 0, "conduction_spin_splitting_coefficient_α_eV_Å": 0}, "structure": {"cell": {"a": 7.199, "b": 9.241, "c": 10.043, "alpha": 82, "beta": 70.67, "gamma": 73.05}, "sites": [["N", "2i", -0.0002, 0.2574, 0.346], ["N", "2i", 0.0134, 0.6567, 0.864], ["N", "2i", 0.1288, 0.1489, 0.2523], ["H", "2i", 0.0368, 0.6255, 0.0665], ["H", "2i", 0.1916, 0.5224, 0.6837], ["H", "2i", 0.1636, 0.9572, 0.9774], ["H", "2i", 0.2055, 0.1513, 0.0277], ["H", "2i", 0.2253, 0.4967, 0.9403], ["H", "2i", 0.2121, 0.9606, 0.3198], ["H", "2i", 0.2394, 0.9159, 0.4646], ["H", "2i", 0.2811, 0.2556, 0.7762], ["H", "2i", 0.3634, 0.723, 0.0679], ["H", "2i", 0.3835, 0.4672, 0.1038], ["H", "2i", 0.494, 0.8272, 0.5518], ["H", "2i", 0.4946, 0.7375, 0.2748], ["Zn", "2i", 0.0107, 0.7428, 0.4457], ["C", "2i", 0.0647, 0.5564, 0.9787], ["C", "2i", 0.0846, 0.6269, 0.7257], ["C", "2i", 0.1196, 0.204, 0.1269], ["C", "2i", 0.1883, 0.0501, 0.7079], ["C", "2i", 0.2729, 0.442, 0.3862], ["C", "2i", 0.2814, 0.8783, 0.9041], ["C", "2i", 0.3144, 0.9086, 0.759], ["C", "2i", 0.3909, 0.7451, 0.955], ["C", "2i", 0.4309, 0.3307, 0.2847], ["C", "2i", 0.4614, 0.8044, 0.6647], ["C", "2i", 0.4679, 0.3604, 0.1398], ["O", "2i", 0.0814, 0.1539, 0.79], ["O", "2i", 0.1938, 0.0604, 0.5781], ["O", "2i", 0.1945, 0.3952, 0.5103], ["O", "2i", 0.2283, 0.578, 0.3389], ["O", "2i", 0.2433, 0.8691, 0.3813], ["O", "2i", 0.3716, 0.3089, 0.7888]], "relaxed_in": "r²SCAN+rVV10", "starting_structure": "a measured one from the Crystallography Open Database"}, "ground_state": {"method": "r²SCAN+rVV10", "program": "dft", "energy_above_hull_meV_per_atom": 180, "magnetic_order": "none"}, "notes_on_the_results": {"notes": ["Without the coupling, neither edge is a threefold level that lies clear of the other bands, so no split-off energy is given."]}, "run_times": {"this_property": ["r²SCAN single point, 2 runs (66 atoms): 10 s (18 k-points) and 23 s (80 k-points) on 16 vCPUs (AMD EPYC).", "r²SCAN single point with band energies, 2 runs (66 atoms, 18 k-points): 18 s (bands at 30 k-points) and 29 s (bands at 78 k-points) on 16 vCPUs (AMD EPYC).", "r²SCAN+SOC single point with band energies (66 atoms, 18 k-points, with a search for the band edges over many further k-points): 22 s on 16 vCPUs (AMD EPYC).", "Together these used 27 vCPU-minutes."]}}